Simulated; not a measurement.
{"formula": "RuRhAl2", "space_group": "Fm-3m", "property": "relaxed structure and formation energy", "method": {"name": "r²SCAN", "program": "dft", "known_error": "On alloys and other crystals with few anions or none in our tests, it missed measured formation enthalpies by 0.05 eV per atom and volumes by 1.5% on average. Its competing phases and elements may have used one too. Put on one zero, their energies agreed within 0.13 meV per atom in nine of ten, but about one magnetic run in fifty ended in another state."}, "notes": ["A learned potential took the relaxation's first steps, and DFT finished it. No distortion of lower symmetry was looked for, except any that an order of spins or orbitals brings, so the crystal may be unstable against one.", "The hull is built from a list of measured and predicted phases of these elements, in the same method. Most of those were relaxed by a learned potential and then loosely by DFT, which in a few left the potential's cell as it was.", "In our tests the cohesive energies of 22 transition metals missed by 0.4 eV per atom on average, and a compound carries its elements' errors in proportion.", "The states at the Fermi level are averaged over about 0.1 eV.", "The formation energy is relative to hcp Ru, fcc Rh and fcc Al.", "Our list of phases has no other structure of this formula, so none was compared.", "The relaxed crystal is itself among the listed phases, one from the Materials Project."], "structure": {"cell": {"a": 5.951}, "sites": [["Ru", "4a", 0, 0, 0], ["Rh", "4b", 0.5, 0.5, 0.5], ["Al", "8c", 0.25, 0.25, 0.25]], "relaxed_in": "r²SCAN", "before_relaxation": {"source": "a calculated one from the Open Quantum Materials Database", "space_group": "Fm-3m", "cell": {"a": 6.004}, "sites": [["Ru", "4a", 0, 0, 0], ["Rh", "4b", 0.5, 0.5, 0.5], ["Al", "8c", 0.25, 0.25, 0.25]]}}, "values": {"formation_energy_eV_per_atom": -0.995, "energy_above_hull_meV_per_atom": 0, "cohesive_energy_eV_per_atom": 5.72, "band_gap_eV": 0.0, "states_at_fermi_level_per_eV_per_atom": 0.25, "unenhanced_sommerfeld_coefficient_mJ_per_K2_per_mol_of_atoms": 0.58, "density_g_per_cm3": 8.13, "volume_Å3_per_atom": 13.18, "magnetic_order": "none", "dimensions_of_bonding": 3, "is_polar": false, "nearest_neighbours_Å": {"Rh–Al": 2.58, "Ru–Al": 2.58}, "neighbours": {"Ru": "8 Al at 2.58 Å and 6 Rh at 2.98 Å", "Rh": "8 Al at 2.58 Å and 6 Ru at 2.98 Å", "Al": "4 Ru at 2.58 Å, 4 Rh at 2.58 Å and 6 Al at 2.98 Å"}, "lowest_mixture_of_other_formulas": [{"formula": "Ru2RhAl3", "space_group": "Cmmm", "share_of_atoms": 0.6, "formation_energy_eV_per_atom": -0.893, "structure_is_by_analogy": true}, {"formula": "RuRh3Al4", "space_group": "Pmmm", "share_of_atoms": 0.4, "formation_energy_eV_per_atom": -1.1, "structure_is_from": "Alexandria"}], "energy_above_that_mixture_meV_per_atom": -19}, "notes_on_the_results": {"notes": ["No lower state came from starting with parallel spins."]}, "run_times": {"relaxation_and_ground_state": ["The learned potential PET-MAD, first guess at the structure, which DFT may not use (4 atoms): 15 s on 4 vCPUs (AMD EPYC).", "r²SCAN single point, 4 runs (4 atoms): from 5 s (9×9×9 k-mesh, light settings) to 7 s (6×6×6 k-mesh, spin-polarised) on 4 vCPUs (AMD EPYC), summing to 24 s.", "r²SCAN relaxation, 2 runs (4 atoms, 5 steps): 8 s (9×9×9 k-mesh) and 24 s (16×16×16 k-mesh) on 4 vCPUs (AMD EPYC).", "r²SCAN single point with band energies (4 atoms, 1,024 k-points, bands at 145 k-points): 8 s on 4 vCPUs (AMD EPYC).", "Together these used 5.3 vCPU-minutes."]}}